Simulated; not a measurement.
{"formula": "In7GaO12", "space_group": "C2/c", "property": "lattice thermal conductivity", "of": {"temperature_K": 300}, "method": {"name": "the phonons' Boltzmann equation with three-phonon, four-phonon and isotope scattering, and wave-like tunnelling between branches, on forces from r²SCAN", "program": "The DFT code, phono3py 4.13 and FourPhonon 1.3, with our own scripts for the force constants", "known_error": "In our test of r²SCAN near 300 K on 44 crystals that are bonded in three dimensions, it lay typically 13% above single crystals' measured values and 50% above polycrystals', and one in ten was off by a factor of 2."}, "notes": ["The conductivity is the ordered model's. Scattering by disorder is left out, so the disordered alloy's may be several times lower, above all where it mixes unlike masses.", "The conductivity is a mean over directions, for the perfect lattice as it is at 0 K, whether or not that survives to this temperature.", "The force constants were fitted to the forces in 70 randomly displaced supercells, with Born charges found by perturbation theory with r²SCAN.", "The strongest bonds set the cubic forces' share, which says little of a loosely held atom.", "The carriers' medians are weighted by the heat that each mode carries, and that of the free path needn't be the product of the other two. These medians follow whichever modes still carry the heat, so more scattering can raise them.", "Branches are counted from the lowest at each wavevector.", "The phonons' mesh has 150 wavevectors, and a listed mode's share of the heat is that of all its equivalent wavevectors together. The modes nearest Γ also stand for the longer waves that the mesh misses, so their shares, and those of the lowest frequencies, depend on the mesh.", "Tunnelling between branches is in the conductivity, and is left out of the shares of the heat and of the medians. Tunnelling isn't calculated again for any figure in grains, with one isotope or without four-phonon scattering.", "The grains' walls are taken to scatter every phonon.", "Wavevectors q are in the reciprocal axes of the conventional cell.", "The remaining notes are on the crystal's structure and ground state.", "The gap of an oxide of Zn, Cd, In or tetravalent Sn in r²SCAN is often half the real one."], "values": {"conductivity_W_per_m_K": 9.1, "conductivity_by_axis_W_per_m_K": {"a": 8.7, "b": 9.1, "c": 9.1}, "principal_conductivities_W_per_m_K": [8.7, 9.1, 9.7], "isotopically_pure_conductivity_W_per_m_K": 9.1, "conductivity_in_100_nm_grains_W_per_m_K": 5.1, "lattice_thermal_diffusivity_mm2_per_s": 3.5, "isochoric_heat_capacity_MJ_per_m3_K": 2.59, "heat_carriers": {"median_free_path_nm": 95, "median_speed_km_per_s": 3.0, "median_lifetime_ps": 25, "percent_of_heat_capacity_that_carries_half_the_heat": 0.49}, "frequency_below_which_heat_is_carried_cm-1": {"50%": 56, "90%": 122}, "percent_of_heat_by_frequency_cm-1": {"0 to 40": 26, "40 to 60": 27, "60 to 80": 24, "80 to 100": 9, "100 to 120": 4, "120 to 140": 2, "140 to 160": 2, "160 to 180": 1, "over 180": 4}, "percent_of_heat_by_branch": {"1": 26, "2": 25, "3": 27, "4": 3, "5": 2, "6": 1, "7 to 120": 16}, "modes_that_carry_the_most_heat": [{"branch": 3, "at": "q = (0, 1/5, 0)", "equivalent_wavevectors": 2, "frequency_cm-1": 41, "speed_km_per_s": 6.0, "lifetime_ps": 75, "percent_of_heat": 5.0}, {"branch": 1, "at": "q = (0, 0, 1/5)", "equivalent_wavevectors": 2, "frequency_cm-1": 29, "speed_km_per_s": 3.0, "lifetime_ps": 120, "percent_of_heat": 3.1}, {"branch": 3, "at": "q = (1/3, 0, −1/5)", "equivalent_wavevectors": 2, "frequency_cm-1": 49, "speed_km_per_s": 6.0, "lifetime_ps": 36, "percent_of_heat": 3.1}, {"branch": 3, "at": "q = (1/3, 1/5, −1/5)", "equivalent_wavevectors": 4, "frequency_cm-1": 63, "speed_km_per_s": 5.8, "lifetime_ps": 22, "percent_of_heat": 2.9}, {"branch": 3, "at": "q = (0, 0, 1/5)", "equivalent_wavevectors": 2, "frequency_cm-1": 56, "speed_km_per_s": 5.8, "lifetime_ps": 30, "percent_of_heat": 2.8}, {"branch": 3, "at": "q = (1/3, 0, 0)", "equivalent_wavevectors": 2, "frequency_cm-1": 67, "speed_km_per_s": 5.9, "lifetime_ps": 32, "percent_of_heat": 2.8}, {"branch": 1, "at": "q = (0, 1/5, 1/5)", "equivalent_wavevectors": 4, "frequency_cm-1": 35, "speed_km_per_s": 2.9, "lifetime_ps": 69, "percent_of_heat": 2.6}, {"branch": 1, "at": "q = (1/3, 1/5, −1/5)", "equivalent_wavevectors": 4, "frequency_cm-1": 32, "speed_km_per_s": 3.0, "lifetime_ps": 74, "percent_of_heat": 2.6}], "heat_capacity_weighted_anharmonic_linewidth_percent_of_frequency": 2.0, "cubic_forces_at_classical_thermal_displacements_percent_of_harmonic": 16, "four_phonon_percent_of_heat_carrying_phonons_scattering": 3, "tunnelling_percent_of_conductivity": 9}, "structure": {"cell": {"a": 14.171, "b": 10.045, "c": 10.043, "beta": 134.84}, "sites": [["In", "4a", 0, 0, 0], ["In", "4e", 0, 0.2204, 0.25], ["In", "4e", 0, 0.7093, 0.25], ["In", "8f", 0.2148, 0.2512, 0.7178], ["In", "8f", 0.2446, 0.4973, 0.5299], ["Ga", "4b", 0, 0.5, 0], ["O", "8f", 0.0841, 0.3729, 0.4545], ["O", "8f", 0.098, 0.1341, 0.7419], ["O", "8f", 0.1269, 0.3665, 0.0392], ["O", "8f", 0.1336, 0.4155, 0.7617], ["O", "8f", 0.1346, 0.1396, 0.2293], ["O", "8f", 0.1398, 0.0983, 0.5065]], "relaxed_in": "r²SCAN", "starting_structure": "an ordered model of a disordered alloy, made by putting other elements into a structure from the Materials Project or the Crystallography Open Database and relaxing it with the learned potential PET-OMat"}, "ground_state": {"method": "r²SCAN", "program": "dft", "energy_above_hull_meV_per_atom": 19, "magnetic_order": "none"}, "notes_on_the_results": {"notes": ["The direction of the lowest principal value lies 7° from a.", "The conductivity would be 3% higher without four-phonon scattering, and unchanged in the relaxation-time approximation.", "Our own correction for the longest sound waves, which phono3py's mesh samples poorly, gives 18% of the conductivity.", "A separate calculation of its harmonic spectrum, by frozen waves, found no imaginary mode at its own wavevectors."]}, "run_times": {"this_property": ["Drawing of randomly displaced supercells: 5 s on 4 vCPUs (AMD EPYC).", "r²SCAN single point, 74 runs: from 17 s (120 atoms, 4 k-points) to 3.4 min (200 atoms, 4 k-points) on 16 vCPUs, summing to 46 min.", "r²SCAN DFPT permittivity and Born charges with their ground state (40 atoms, 3×3×3 k-mesh, 3×3×3 k-mesh for the density and further k-points of its own for the field's response): 5.6 min on 16 vCPUs (AMD EPYC).", "phono3py and FourPhonon, phonon Boltzmann transport with three-phonon scattering and randomly sampled four-phonon processes, after a fit of force constants to given forces (40 atoms, 150 three-phonon q-points): 17 min on 16 vCPUs (AMD EPYC).", "Together these used 18 vCPU-hours."]}}